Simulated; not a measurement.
{"formula": "LiBeF3", "space_group": "C2/c", "property": "relaxed structure and formation energy", "method": {"name": "r²SCAN", "program": "dft", "known_error": "On oxides and halides in our tests, it missed measured formation enthalpies by 0.07 eV per atom and volumes by 1% on average. Its competing phases and elements may have used any of our builds. Put on one zero, their energies agreed within 0.13 meV per atom in nine of ten, but about one magnetic run in fifty ended in another state."}, "notes": ["DFT took every step of the relaxation. No distortion of lower symmetry was looked for, except any that an order of spins or orbitals brings, so the crystal may be unstable against one.", "The hull is built from a list of measured and predicted phases of these elements, in the same method. Most of those were relaxed by a learned potential and then loosely by DFT, which in a few left the potential's cell as it was.", "A label such as Li1 counts that element's sites, in the structure's order.", "The formation energy is relative to bcc Li, hcp Be and F₂ molecules.", "The gap of a halide in r²SCAN is typically 25 to 35% too narrow, by our tests."], "caution": "Some of these results are doubtful; see the notes after them.", "structure": {"cell": {"a": 9.14, "b": 8.508, "c": 4.825, "beta": 104.59}, "sites": [["Li", "4e", 0, 0.0997, 0.25], ["Li", "4e", 0, 0.7426, 0.25], ["Be", "8f", 0.2016, 0.4111, 0.2763], ["F", "8f", 0.1242, 0.0919, 0.6423], ["F", "8f", 0.1237, 0.2648, 0.1327], ["F", "8f", 0.1489, 0.4468, 0.5596]], "relaxed_in": "r²SCAN", "before_relaxation": {"source": "a calculated one from the Alexandria database", "space_group": "C2/c", "cell": {"a": 9.506, "b": 8.878, "c": 5.106, "beta": 109.93}, "sites": [["Li", "4e", 0, 0.1064, 0.25], ["Li", "4e", 0, 0.7626, 0.25], ["Be", "8f", 0.2013, 0.4132, 0.2401], ["F", "8f", 0.1241, 0.0914, 0.6498], ["F", "8f", 0.1245, 0.261, 0.1358], ["F", "8f", 0.149, 0.4736, 0.4837]]}}, "values": {"formation_energy_eV_per_atom": -3.384, "energy_above_hull_meV_per_atom": 0, "cohesive_energy_eV_per_atom": 4.99, "band_gap_eV": 9.25, "gap_is_direct": false, "least_direct_gap_eV": 9.33, "density_g_per_cm3": 2.67, "volume_Å3_per_atom": 9.08, "magnetic_order": "none", "dimensions_of_bonding": 3, "is_polar": false, "nearest_neighbours_Å": {"Be–F": 1.51, "Li–F": 1.91}, "neighbours": {"Li1": "6 F (2 at 1.95, 2 at 1.97 and 2 at 2.12 Å) [LiF₆ octahedron, angles 80 to 95°]", "Li2": "6 F (2 at 1.91, 2 at 1.96 and 2 at 2.43 Å) [LiF₆ octahedron, uneven bonds, angles 82 to 97°]", "Be": "4 F (1 at 1.51, 1 at 1.54 and 2 at 1.59 Å) [BeF₄ tetrahedron, angles 107 to 116°]", "F1": "1 Be at 1.54 Å and 3 Li (1 at 1.95, 1 at 1.96 and 1 at 2.12 Å)", "F2": "1 Be at 1.51 Å and 2 Li at 1.91 and 1.97 Å", "F3": "2 Be at 1.59 Å (127° apart) and 1 Li at 2.43 Å"}, "shortest_distances_of_other_pairs_Å": {"Li–Li": 2.76, "Be–Be": 2.85, "Li–Be": 3.03}, "lowest_mixture_of_other_formulas": [{"formula": "Li2BeF4", "space_group": "R-3", "share_of_atoms": 0.7, "formation_energy_eV_per_atom": -3.331, "structure_is_from": "the Materials Project"}, {"formula": "BeF2", "space_group": "P3_121", "share_of_atoms": 0.3, "formation_energy_eV_per_atom": -3.503, "structure_is_from": "the Materials Project"}], "energy_above_that_mixture_meV_per_atom": -1}, "measured": ["Measured on LiBeF3 (phase not stated): formation enthalpy -394.8 kcal/mol, or -3.424 eV/atom (298 K).", "Measured on LiBeF3 (phase not stated): formation enthalpy -394.8 kcal/mol (298 K).", "Measured on LiBeF3 (phase not stated): formation enthalpy -1632.6 kJ/mol."], "notes_on_the_results": {"notes": ["The crystal's relaxation moved far from the starting structure.", "Through its 6 F, Li1 shares edges with 5 Li, and corners with 6 Be. Through its 6 F, Li2 shares edges with 3 Li, and corners with 8 Be. Through its 4 F, Be shares corners with 7 Li and 2 Be (Be–F–Be 127°).", "Another structure of this formula, one from Alexandria in space group C2/c too, is level with the crystal, and its volume is about 5% larger.", "No moments survive from a start with parallel spins.", "The band gap is indirect, from the zone-boundary point k = (1, 0, 0) to Γ. The least direct gap lies at Γ. Here k is in the reciprocal axes of the conventional cell."]}, "run_times": {"relaxation_and_ground_state": ["The learned potential PET-MAD, first guess at the structure, which DFT may not use (20 atoms): 14 s on 4 vCPUs (AMD EPYC).", "r²SCAN single point, 2 runs (20 atoms, 48 k-points, spin-polarised): 6 s each on 4 vCPUs (AMD EPYC).", "r²SCAN single point, 2 runs (20 atoms, 224 k-points): 5 to 8 s each on 16 vCPUs.", "r²SCAN relaxation, 4 runs (20 atoms): from 4 s (48 k-points, 2 steps) to 12 s (48 k-points, 13 steps) on 16 vCPUs (Intel Xeon), summing to 28 s.", "r²SCAN single point with band energies (20 atoms, 48 k-points, bands at 114 k-points): 5 s on 16 vCPUs (AMD EPYC).", "r²SCAN single point with band energies (20 atoms, 48 k-points, bands at 10 k-points): 10 s on 4 vCPUs (Intel Xeon).", "Together these used 15 vCPU-minutes."]}}